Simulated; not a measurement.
{"formula": "AgAuSn4", "space_group": "P2/m", "property": "optical response and colour of a metal", "method": {"name": "r²SCAN", "program": "dft", "known_error": "In our tests on 21 metals, its reflectance near 633 nm missed the measured one by 4 percentage points in the median, but by 19 to 28 in copper, TiN and AuAl₂, and in an earlier test by 38 in VN."}, "notes": ["The spectrum is that of independent particles, without local fields or spin–orbit coupling. The free electrons' damping isn't calculated, but taken as 0.1 eV. The transitions between bands are smeared by 0.1 eV, and their lifetimes, which would smooth peaks and dips, are left out.", "A reflectance is a flat surface's at normal incidence, and the colour is that of its mirror reflection in daylight. They and ε are means over polarisations. The film is free-standing and has that mean ε, and the sunlight is AM1.5G. The sphere is far smaller than the wavelength, and a value for a range is a mean over photon energy.", "The lowest plasmon is taken as the first energy at which ε₁ rises through zero with an ε₂ under 2, or under 5 if that zero is sharp. The strongest peak of energy loss can lie far higher. Over 8 eV ε₁ often grazes zero, so the plasmon can be many eV wide, and another zero could have counted. Its energy hasn't been tested against measurement.", "The remaining notes are on the crystal's structure and ground state.", "r²SCAN puts grey tin, the reference for Sn, about 0.1 eV per atom too far below white tin, the metal (against the real difference in Mehl et al., arXiv:2010.07168). So a metal's formation energy can be about 0.1 eV too high for each Sn atom, as our fit to measured intermetallics also finds, with a wide scatter. That changes its energy above the hull only where elemental Sn is a competing phase."], "structure": {"cell": {"a": 4.777, "b": 4.69, "c": 6.818, "beta": 94.22}, "sites": [["Ag", "1a", 0, 0, 0], ["Au", "1h", 0.5, 0.5, 0.5], ["Sn", "2m", 0.482, 0, 0.7513], ["Sn", "2n", 0.0153, 0.5, 0.744]], "relaxed_in": "r²SCAN", "starting_structure": "a calculated one from the Alexandria database"}, "values": {"unscreened_plasma_energy_of_free_electrons_eV": 7.17, "least_unscreened_plasma_energy_over_polarisations_eV": 6.77, "polarisation_of_plasmon_and_onset": "in the direction in which the crystal conducts best", "lowest_plasmon_eV": 12.74, "interband_onset_eV": null, "reflectance_percent": {"450 nm": 72, "550 nm": 79, "633 nm": 82, "650 nm": 82}, "permittivity_at_633_nm": {"ε1": -24, "ε2": 15}, "interband_ε2": {"0.5 eV": 82, "0.75 eV": 55, "1 eV": 47, "1.25 eV": 40, "1.5 eV": 30, "2 eV": 14, "3 eV": 6.4, "5 eV": 3.8}, "plasmonic_quality_−ε1/ε2_at_633_nm": 1.6, "colour_CIELAB": {"L*": 91, "a*": -1, "b*": 6, "C*": 6}, "sunlight_absorbed_by_an_opaque_piece_percent": 20, "daylight_through_a_10_nm_film_percent": 25, "width_of_hyperbolic_range_eV": 0.0, "absorption_of_a_small_sphere_in_water_um2_per_um3": {"400 to 700 nm": 17, "700 to 1350 nm": 2.1}, "mean_interband_ε2_from_800_to_2500_nm": 48}, "ground_state": {"method": "r²SCAN", "program": "dft", "energy_above_hull_meV_per_atom": 96, "magnetic_order": "none"}, "notes_on_the_results": {"notes": ["The free electrons' plasma energy is 7.17 eV (7.6 at 20° from c, 7.2 along b and 6.8 at 24° from a). The plasmon is given for light polarised in the direction in which the crystal conducts best. With the transitions between bands, the lowest plasmon lies at 12.74 eV, where that polarisation's ε₁ rises through zero and ε₂, with the free electrons' part, is 0.55.", "Up to 8 eV, the mean ε₂ of the transitions between bands has a local peak of 11 at 3.6 eV. For light polarised in the direction in which the crystal conducts best, the ε₂ of the transitions between bands is already over 1 at 0.3 eV, the lowest energy that is looked at, so no onset is given. A clear window, in which it stays under 1 just above the plasmon, is looked for only where the plasmon lies under 5 eV.", "At 633 nm, depending on the polarisation, the reflectance runs from 80 to 83%, a contrast of 3 points.", "Between 0.5 and 5 eV, a small sphere of it in water absorbs with its most prominent peak at 3.12 eV, where its cross-section for each volume is 45 μm² per μm³ and ε is −3.5 + 7.0i for the polarisation that absorbs most. By 5 eV that cross-section has risen further, to 127. The sphere's plasmon needs ε₁ near −3.5 and a small ε₂.", "The remaining notes are on the crystal's structure and ground state.", "The crystal's relaxation began in space group P-1 with 6 atoms in the primitive cell, and ended within 0.03 Å of the higher symmetry of space group P2/m."]}, "run_times": {"this_property": ["r²SCAN single point with independent-particle optics (6 atoms, 420 k-points, 210-point k-mesh for the optics, 91 bands, k·p interpolation between the k-points): 93 s on 4 vCPUs (AMD EPYC)."]}}